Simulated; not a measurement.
{"formula": "Cs2PbBr6", "space_group": "Fm-3m", "property": "refractive index and optical absorption", "method": {"name": "r²SCAN+rVV10 by independent particles, moved to HSE06's gap, without excitons, local fields, phonons or spin–orbit coupling", "program": "dft", "known_error": "In our tests on 54 crystals with direct gaps over 1.2 eV, it missed the refractive index measured below the gap by 3% on average, while Abbe numbers were about a quarter too high, and absorption near the edge was often only half the measured."}, "notes": ["The onsets share the error of HSE06's gap. In our tests on 150 semiconductors to which it gave 1 to 4 eV, HSE06 missed the measured gap by 0.3 eV on average, and was up to about 1 eV too narrow in ionic ones."], "caution": "Some of these results are doubtful; see the notes after them.", "values": {"refractive_index_at_long_wavelengths": 2.08, "electronic_permittivity": 4.34, "refractive_index_at_589_nm": 2.17, "abbe_number": null, "onset_of_direct_absorption_at_1_per_μm_eV": 1.48, "onset_above_band_gap_eV": 0.36, "onset_of_direct_absorption_at_10_per_μm_eV": 2.31, "direct_absorption_at_589_nm_per_μm": 8.0, "efficiency_of_an_ideal_solar_cell_0.5_μm_thick_by_direct_absorption_percent": 22.4}, "structure": {"cell": {"a": 10.86}, "sites": [["Cs", "8c", 0.25, 0.25, 0.25], ["Pb", "4a", 0, 0, 0], ["Br", "24e", 0.2499, 0, 0]], "relaxed_in": "r²SCAN+rVV10", "starting_structure": "a calculated one from the Materials Project"}, "ground_state": {"method": "r²SCAN+rVV10", "program": "dft", "energy_above_hull_meV_per_atom": 2, "magnetic_order": "none"}, "notes_on_the_results": {"notes": ["Every transition is moved up by 0.65 eV, which makes the least direct gap 1.12 eV, as in HSE06. That is also its band gap.", "The transition across r²SCAN+rVV10's least direct gap, at Γ, is forbidden or nearly so: its Kane energy 2|p|²/m is under 0.01 eV. The first transition at that point whose mean Kane energy is 1 eV or more lies 0.36 eV higher.", "Direct absorption that is under 1 per μm, but can still matter in a thick piece, begins at the least direct gap of 1.12 eV.", "Up to 8 eV, the mean ε₂, smoothed by 0.1 eV, has peaks of 2.1 at 2.5 eV and 4.1 at 4.7 eV.", "Light of 589 nm lies above the direct gap, so the index there is the real part of a complex one, which we haven't tested and which can change fast with the wavelength. The index doesn't rise from 656 nm to 486, where it is 2.22 and 1.93, so it has no Abbe number.", "Sunlight (AM1.5G) offers 43.9 mA/cm² above the band gap of 1.12 eV, of which a film 500 nm thick on a mirror, with no reflection at its front, absorbs 29.8. With only the radiative loss of a perfect absorber with that gap, a film's efficiency would be 22.4%. That is as uncertain as the absorption near the edge.", "The shift exceeds the gap that it corrects, so the strength of the absorption near the edge is uncertain. If p, d or f levels of Pb form a band edge, spin–orbit coupling mixes them, which can brighten a weak or forbidden transition, though not one that parity forbids.", "Spin–orbit coupling, which is left out, narrows the least direct gap by 0.08 eV, and may move the onsets by as much.", "The remaining notes are on the crystal's structure and ground state.", "In r²SCAN+rVV10, a gap as narrow as this crystal's is often half the real one, or less."]}, "run_times": {"this_property": ["HSE06 single point (9 atoms, 4×4×4 k-mesh): 8 s on 16 vCPUs (Intel Xeon).", "r²SCAN+rVV10 single point with independent-particle optics (9 atoms, 5×5×5 k-mesh, 92 bands, k·p interpolation between the k-points): 47 s on 4 vCPUs (Intel Xeon).", "r²SCAN+rVV10 single point with independent-particle optics (9 atoms, 5×5×5 k-mesh, 1 k-point for the optics, 13 empty bands): 26 s on 4 vCPUs (Intel Xeon).", "Together these used 7.0 vCPU-minutes."]}}